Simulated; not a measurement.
{"formula": "SrAg5Te4", "space_group": "Immm", "property": "optical response and colour of a metal", "method": {"name": "r²SCAN+rVV10", "program": "dft", "known_error": "In our tests on 21 metals, its reflectance near 633 nm missed the measured one by 4 percentage points in the median, but by 19 to 28 in copper, TiN and AuAl₂, and in an earlier test by 38 in VN."}, "notes": ["The spectrum is that of independent particles, without local fields or spin–orbit coupling. The free electrons' damping isn't calculated, but taken as 0.1 eV. The transitions between bands are smeared by 0.1 eV, and their lifetimes, which would smooth peaks and dips, are left out.", "A reflectance is a flat surface's at normal incidence, and the colour is that of its mirror reflection in daylight. They and ε are means over polarisations. The film is free-standing and has that mean ε, and the sunlight is AM1.5G. The sphere is far smaller than the wavelength, and a value for a range is a mean over photon energy.", "r²SCAN+rVV10 puts the filled d bands of Ag too high, so any transitions from them begin too low, in a true metal by some tenths of an eV.", "The lowest plasmon is taken as the first energy at which ε₁ rises through zero with an ε₂ under 2, or under 5 if that zero is sharp. The strongest peak of energy loss can lie far higher. Over 8 eV ε₁ often grazes zero, so the plasmon can be many eV wide, and another zero could have counted. Its energy hasn't been tested against measurement."], "values": {"unscreened_plasma_energy_of_free_electrons_eV": 2.3, "least_unscreened_plasma_energy_over_polarisations_eV": 1.6, "polarisation_of_plasmon_and_onset": "along a", "lowest_plasmon_eV": 12.57, "interband_onset_eV": null, "reflectance_percent": {"450 nm": 31, "550 nm": 26, "633 nm": 24, "650 nm": 23}, "permittivity_at_633_nm": {"ε1": 7.4, "ε2": 2.9}, "interband_ε2": {"0.5 eV": 18, "0.75 eV": 8.2, "1 eV": 5.9, "1.25 eV": 2.9, "1.5 eV": 1.8, "2 eV": 2.8, "3 eV": 5.0, "5 eV": 9.5}, "colour_CIELAB": {"L*": 58, "a*": 1, "b*": -7, "C*": 7}, "sunlight_absorbed_by_an_opaque_piece_percent": 71, "daylight_through_a_10_nm_film_percent": 63, "width_of_hyperbolic_range_eV": 0.0, "absorption_of_a_small_sphere_in_water_um2_per_um3": {"400 to 700 nm": 6.1, "700 to 1350 nm": 9.7}, "mean_interband_ε2_from_800_to_2500_nm": 6.2}, "structure": {"cell": {"a": 4.452, "b": 8.49, "c": 14.527}, "sites": [["Ag", "2a", 0, 0, 0], ["Ag", "8l", 0, 0.1893, 0.3168], ["Sr", "2d", 0.5, 0, 0.5], ["Te", "4h", 0, 0.284, 0.5], ["Te", "4j", 0.5, 0, 0.2642]], "relaxed_in": "r²SCAN+rVV10", "starting_structure": "a calculated one from the Alexandria database"}, "ground_state": {"method": "r²SCAN+rVV10", "program": "dft", "energy_above_hull_meV_per_atom": 94, "magnetic_order": "none"}, "notes_on_the_results": {"notes": ["The free electrons' plasma energy is 2.30 eV (2.9 along a, 2.2 along b and 1.6 along c). The plasmon is given for light polarised along a, where the crystal conducts best. That polarisation's ε₁ first rises through zero at 1.28 eV, but with an ε₂ of 2.7 that is too damped to count as a plasmon. With such a loss a zero counts only if its width is under a fifth of its energy, and this one's width is 0.40 eV. The lowest zero that is sharp, or has little loss, is the plasmon at 12.57 eV.", "Up to 8 eV, the mean ε₂ of the transitions between bands has a local peak of 12 at 3.8 eV. For light polarised along a, the ε₂ of the transitions between bands is already over 1 at 0.3 eV, the lowest energy that is looked at, so no onset is given. A clear window, in which it stays under 1 just above the plasmon, is looked for only where the plasmon lies under 5 eV.", "At 633 nm, depending on the polarisation, it reflects 20% along a, 28% along b and 24% along c, a contrast of 9 points by the unrounded values.", "Between 0.5 and 5 eV, a small sphere of it in water absorbs with its most prominent peak at 1.09 eV, where its cross-section for each volume is 18 μm² per μm³ and ε is −2.9 + 4.5i for the polarisation that absorbs most. By 5 eV that cross-section has risen further, to 51. The sphere's plasmon needs ε₁ near −3.5 and a small ε₂.", "From 4.50 eV to 5.35 eV, ε₁ is negative for one polarisation and positive for another, and that is the widest of several such stretches. But to count as hyperbolic it has to be larger in size than ε₂ in both, and no such range is 0.05 eV wide. Within that stretch it comes nearest at 4.99 eV, where ε is −0.26 + 12i along a, −1.3 + 7.8i along b and 1.6 + 9.1i along c."]}, "run_times": {"this_property": ["r²SCAN+rVV10 single point with independent-particle optics (10 atoms, 225 k-points, 166 bands, k·p interpolation between the k-points): 3.8 min on 4 vCPUs (Intel Xeon)."]}}